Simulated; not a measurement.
{"property": "hyperfine couplings of a paramagnetic defect, as ESR and ENDOR would see them", "host": "cubic BN", "formula": "BN", "defect": "C on a site of B next to Mg on a site of B", "symbol": "C_B–Mg_B", "charge": 1, "spin_S": "1/2", "method": "Every coupling is calculated by DFT, and not measured, in the plane-wave PAW program VASP 6.6.1 (a patched build), with the tensors as in Szász, Hornos, Marsman and Gali (Phys. Rev. B 88, 075202). Each is under its method's name: the screened hybrid HSE06; DD-PBE0, an unscreened hybrid with a share of 1/ε∞ = 0.224 of exact exchange (with ε∞ from r²SCAN in our DFT code); the meta-GGA r²SCAN; or the GGA PBEsol. With less exact exchange a trapped carrier tends to spread further. The cell has 216 sites, on r²SCAN's lattice from our DFT code, with the Γ point alone, a cutoff of 405 eV and the PAW files B, C, Mg_pv and N. The starting structure and the spin came from an earlier search over sites, shapes and spins, in r²SCAN and HSE06 in our DFT code. HSE06 relaxed it at that spin, aiming at forces under 0.05 eV/Å. Each method was then made self-consistent at that one structure and spin, from HSE06's orbitals. The contact term includes VASP's perturbative term for the core's polarisation at B, C and N, which VASP finds with a GGA's potential in every method. It leaves out the frozen core's polarisation at Mg. The calculation is scalar-relativistic, with no spin–orbit coupling, and so has no g shift and no orbital term. It has no vibrations either. Nuclear spins, moments and abundances are from EasySpin's table, after Stone (IAEA INDC(NDS)-0658 and 0650).", "lab_check": "For nuclei other than transition-metal guests' own, the method passed its check against 73 measured couplings of 45 centres: HSE06's median error in a coupling's size was 7%, with 65 within 30%. DD-PBE0's was 7%, r²SCAN's 10% and PBEsol's 19%. HSE06's median error in 16 measured quadrupole couplings' sizes was 8%, and 58 of 71 centres had the point group of their source's model. Signs weren't checked, and many of the measured values were read from abstracts or from others' tables. Another 8 measured centres have no finished calculation.", "known_error": "In tests in HSE06 on a few centres, the largest coupling of the atom with the most spin changed by up to 7% in a cell twice as large (5 centres, in SiC, AlN, Si₃N₄ and HfO₂), by up to 3% with a higher cutoff and finer grids (9 centres), and by under 1% when relaxed further (10). In the first two of those tests, weaker couplings changed by up to 11% and 6%. All of those were at the Γ point. For five more centres in smaller cells of InGaZnO₄, In₂O₃ and ZnO, three of them at a mean-value point, the higher cutoff and finer grids changed none by over 4%. In narrower gaps the spin reaches further, and the errors are larger: for Se⁺ in Si, in PBEsol, 512 sites on a mesh changed the nearest Si's coupling by about 20%, and a weaker one by over a factor of two. Each PAW file was tested on a few small radicals or free ions, against all-electron X2C in PySCF in the same functional, with the coupling's operator by our own code. Each isotope below has VASP's error in a for the worst test with s-like spin, and for the worst with pure p or d spin, whose a comes from polarisation alone, where there was such a test. Those errors are percentages of the all-electron HSE06 value, and a positive one lies on the side away from zero. With p or d spin, much of r²SCAN's and PBEsol's difference from HSE06 in a is this error in the core's treatment, so b and the atoms' spins compare the functionals more fairly. The field gradients weren't tested in that way. Quadrupole couplings of B, Zn, Ga, Ge and In may be somewhat off. Searching 61 defects again, with three times the random moves, found a lower state at 7 of their 183 stable charges (4%).", "definitions": "Couplings are for H = S·A·I, with the state's whole spin S, and include the sign of the isotope's magnetic moment. The isotropic part a is the contact term. The axial part b is half of the dipolar principal value of largest size, so an axial tensor has a + 2b along its axis and a − b across it. At g = 2, 28.0 MHz splits a line by 1 mT. Vzz is the electric field gradient's principal value of largest size, and η is |Vxx − Vyy|/|Vzz|. In the methods other than HSE06, b and Vzz are from the principal values whose axes lie nearest to HSE06's. An atom's spin is the net spin, in electrons, of all the space that is nearer to it than to any other atom, so a vacancy's is shared among its neighbours. The parts by angular momentum are those within its PAW sphere, which misses much of a diffuse orbital and can take in some of a neighbour's. Places are in Å from the defect's middle. They and the axes are in the Cartesian frame of the primitive cell below. A small v is a vacancy.", "structure_in_HSE06": {"in_words": "One C lies on a 4-fold site of B, with 4 N at 1.44 to 1.52 Å. One Mg lies on a 4-fold site of B, with 4 N at 1.83 to 1.85 Å. Those two atoms are 2.65 Å apart.", "atoms_as_element_x_y_z_spin": ["C -0.93 0.00 -0.94 0.00", "Mg 0.94 0.00 0.94 0.03", "N -0.18 0.96 -0.18 0.00", "N -1.81 0.84 -1.81 0.00", "N -0.03 -0.89 -1.78 0.00", "N -1.78 -0.89 -0.03 0.00", "N -0.13 -1.07 1.96 0.04", "N 1.96 -1.07 -0.13 0.04", "N 2.01 1.06 2.01 0.44"]}, "spin_on_all_atoms_by_element": {"HSE06": {"B": -0.01, "C": 0.0, "Mg": 0.03, "N": 0.99}, "DD-PBE0": {"B": -0.01, "C": 0.0, "Mg": 0.03, "N": 0.98}, "r²SCAN": {"B": -0.02, "C": 0.0, "Mg": 0.02, "N": 1.0}, "PBEsol": {"B": 0.04, "C": 0.0, "Mg": 0.02, "N": 0.94}}, "isotopes": {"²⁵Mg": {"I": "5/2", "γ/2π_MHz/T": -2.608, "Q_barn": 0.199, "natural_abundance_percent": 10.0, "tests_on_radicals": {"with s-like spin": {"all_electron_a_in_HSE06_MHz": -177, "VASP's_error_percent": {"HSE06": 0, "r²SCAN": -6, "PBEsol": 0}}, "VASP's_error_in_b_in_HSE06_percent": 1}}, "¹³C": {"I": "1/2", "γ/2π_MHz/T": 10.708, "natural_abundance_percent": 1.07, "tests_on_radicals": {"with s-like spin": {"all_electron_a_in_HSE06_MHz": 288, "VASP's_error_percent": {"HSE06": 1, "r²SCAN": 9, "PBEsol": 5}}, "with pure p spin": {"all_electron_a_in_HSE06_MHz": 83.2, "VASP's_error_percent": {"HSE06": 5, "r²SCAN": 40, "PBEsol": 19}}, "VASP's_error_in_b_in_HSE06_percent": 3}}, "¹⁴N": {"I": "1", "γ/2π_MHz/T": 3.078, "Q_barn": 0.02044, "natural_abundance_percent": 99.632, "tests_on_radicals": {"with s-like spin": {"all_electron_a_in_HSE06_MHz": 127, "VASP's_error_percent": {"HSE06": 2, "r²SCAN": 13, "PBEsol": 5}}, "with pure p spin": {"all_electron_a_in_HSE06_MHz": 26.2, "VASP's_error_percent": {"HSE06": 6, "r²SCAN": 67, "PBEsol": 22}}, "VASP's_error_in_b_in_HSE06_percent": 3}}, "¹¹B": {"I": "3/2", "γ/2π_MHz/T": 13.663, "Q_barn": 0.04059, "natural_abundance_percent": 80.1, "tests_on_radicals": {"with s-like spin": {"all_electron_a_in_HSE06_MHz": 375, "VASP's_error_percent": {"HSE06": 1, "r²SCAN": 2, "PBEsol": 4}}, "with pure p spin": {"all_electron_a_in_HSE06_MHz": -22.0, "VASP's_error_percent": {"HSE06": 99, "r²SCAN": -81, "PBEsol": 5}}, "VASP's_error_in_b_in_HSE06_percent": 2}}}, "about_the_shells": "No symmetry was imposed on the runs. The approximate point group has those of the crystal's operations that keep the nearby atoms within 0.07 Å (0.2 Å in a flexible network, if its bonds match), and the main spins and their couplings within 15%, in HSE06 or on a mesh if one was run. Spins and tensors are averaged over it, since the supercell and its k-point often have less symmetry than the defect. Where they split like nuclei by more than that, the group found is too low. A shell is the nuclei of one element that lie about as far from the defect's middle and whose principal values match within about 5% of the largest, by symmetry or by chance. Its values are their mean, and its place, neighbours and axis are those of one of them. Only the defect's own atoms, those with the most spin and the most strongly coupled are given, and none that lies nearly as close to the defect's image in the next cell. The values are for one frozen structure, whose spin can be gathered on fewer atoms than ESR finds. A real centre that hops or tunnels between like distortions shows their average, and one on another of the host's sites may differ.", "approximate_point_group": "Cs", "shells": [{"nucleus": "²⁵Mg", "count": 1, "role": "the defect's own", "place_Å": "0.93 0.00 0.94", "from_the_nearest_atom_with_the_most_spin_Å": 1.85, "neighbours": "4 N at 1.83 to 1.85 Å", "spin_on_each_atom": {"HSE06": 0.028, "DD-PBE0": 0.028, "r²SCAN": 0.022, "PBEsol": 0.022}, "spin_in_its_sphere_in_HSE06": {"s": -0.003, "p": 0.018, "d": 0.01}, "isotropic_a_MHz": {"HSE06": 7.09, "DD-PBE0": 7.02, "r²SCAN": 4.67, "PBEsol": 3.12}, "axial_b_MHz": {"HSE06": -3.9, "DD-PBE0": -3.82, "r²SCAN": -2.92, "PBEsol": -2.65}, "principal_values_in_HSE06_MHz": [11.0, 11.0, -0.72], "axis_of_b_in_HSE06": "0.50 0.70 0.50", "quadrupole_coupling_eQVzz/h_MHz": {"HSE06": 13.0, "DD-PBE0": 12.6, "r²SCAN": 8.74, "PBEsol": 7.71}, "η_in_HSE06": 0.4}, {"nucleus": "¹³C", "count": 1, "role": "the defect's own", "place_Å": "-0.93 0.00 -0.94", "from_the_nearest_atom_with_the_most_spin_Å": 4.3, "neighbours": "4 N at 1.44 to 1.52 Å", "spin_on_each_atom": {"HSE06": 0.001, "DD-PBE0": 0.001, "r²SCAN": 0.001, "PBEsol": 0.001}, "spin_in_its_sphere_in_HSE06": {"p": 0.001}, "isotropic_a_MHz": {"HSE06": -0.36, "DD-PBE0": -0.36, "r²SCAN": -0.52, "PBEsol": -0.43}, "core's_part_of_a_in_HSE06_MHz": -0.17, "axial_b_MHz": {"HSE06": 0.3, "DD-PBE0": 0.3, "r²SCAN": 0.26, "PBEsol": 0.23}, "principal_values_in_HSE06_MHz": [-0.68, -0.65, 0.24], "axis_of_b_in_HSE06": "0.66 0.37 0.66"}, {"nucleus": "¹⁴N", "count": 1, "role": "the one with the most spin in HSE06", "place_Å": "2.01 1.06 2.01", "neighbours": "3 B at 1.52 to 1.53 Å and 1 Mg at 1.85 Å", "spin_on_each_atom": {"HSE06": 0.437, "DD-PBE0": 0.423, "r²SCAN": 0.305, "PBEsol": 0.246}, "spin_in_its_sphere_in_HSE06": {"s": 0.014, "p": 0.33}, "isotropic_a_MHz": {"HSE06": 23.8, "DD-PBE0": 22.3, "r²SCAN": 22.8, "PBEsol": 9.53}, "core's_part_of_a_in_HSE06_MHz": -24.9, "axial_b_MHz": {"HSE06": 25.0, "DD-PBE0": 24.2, "r²SCAN": 17.4, "PBEsol": 13.8}, "principal_values_in_HSE06_MHz": [73.8, -1.19, -1.16], "axis_of_b_in_HSE06": "0.57 0.60 0.57", "quadrupole_coupling_eQVzz/h_MHz": {"HSE06": 1.16, "DD-PBE0": 1.0, "r²SCAN": -0.51, "PBEsol": -0.93}, "η_in_HSE06": 0.06}, {"nucleus": "¹¹B", "count": 2, "place_Å": "2.75 1.80 0.90", "from_the_nearest_atom_with_the_most_spin_Å": 1.53, "neighbours": "4 N at 1.53 to 1.57 Å", "spin_on_each_atom": {"HSE06": -0.004, "DD-PBE0": -0.004, "r²SCAN": -0.003, "PBEsol": 0.003}, "spin_in_its_sphere_in_HSE06": {"s": -0.004, "p": -0.007}, "isotropic_a_MHz": {"HSE06": -18.2, "DD-PBE0": -17.4, "r²SCAN": -15.1, "PBEsol": -7.98}, "core's_part_of_a_in_HSE06_MHz": 0.89, "axial_b_MHz": {"HSE06": 1.68, "DD-PBE0": 1.62, "r²SCAN": 1.11, "PBEsol": 0.94}, "principal_values_in_HSE06_MHz": [-21.3, -18.5, -14.9], "quadrupole_coupling_eQVzz/h_MHz": {"HSE06": 0.41, "DD-PBE0": 0.4, "r²SCAN": 0.3, "PBEsol": 0.25}, "η_in_HSE06": 0.5}, {"nucleus": "¹¹B", "count": 1, "place_Å": "2.76 -0.04 2.76", "from_the_nearest_atom_with_the_most_spin_Å": 1.52, "neighbours": "4 N at 1.52 to 1.57 Å", "spin_on_each_atom": {"HSE06": -0.006, "DD-PBE0": -0.005, "r²SCAN": -0.005, "PBEsol": 0.001}, "spin_in_its_sphere_in_HSE06": {"s": -0.004, "p": -0.008}, "isotropic_a_MHz": {"HSE06": -18.2, "DD-PBE0": -17.4, "r²SCAN": -15.4, "PBEsol": -8.03}, "core's_part_of_a_in_HSE06_MHz": 1.14, "axial_b_MHz": {"HSE06": 1.49, "DD-PBE0": 1.42, "r²SCAN": 0.88, "PBEsol": 0.7}, "principal_values_in_HSE06_MHz": [-21.2, -18.3, -15.3], "quadrupole_coupling_eQVzz/h_MHz": {"HSE06": 0.4, "DD-PBE0": 0.39, "r²SCAN": 0.3, "PBEsol": 0.25}, "η_in_HSE06": 0.31}, {"nucleus": "¹⁴N", "count": 2, "place_Å": "1.82 2.70 3.65", "from_the_nearest_atom_with_the_most_spin_Å": 2.33, "neighbours": "4 B at 1.56 to 1.57 Å", "spin_on_each_atom": {"HSE06": 0.072, "DD-PBE0": 0.071, "r²SCAN": 0.06, "PBEsol": 0.051}, "spin_in_its_sphere_in_HSE06": {"s": 0.003, "p": 0.059}, "isotropic_a_MHz": {"HSE06": 5.28, "DD-PBE0": 5.01, "r²SCAN": 5.61, "PBEsol": 2.76}, "core's_part_of_a_in_HSE06_MHz": -4.52, "axial_b_MHz": {"HSE06": 4.67, "DD-PBE0": 4.61, "r²SCAN": 3.87, "PBEsol": 3.25}, "principal_values_in_HSE06_MHz": [14.6, 0.65, 0.58], "axis_of_b_in_HSE06": "0.31 0.68 0.66", "quadrupole_coupling_eQVzz/h_MHz": {"HSE06": 0.61, "DD-PBE0": 0.6, "r²SCAN": 0.43, "PBEsol": 0.35}, "η_in_HSE06": 0.07}, {"nucleus": "¹⁴N", "count": 1, "place_Å": "3.65 0.88 3.65", "from_the_nearest_atom_with_the_most_spin_Å": 2.33, "neighbours": "4 B at 1.55 to 1.57 Å", "spin_on_each_atom": {"HSE06": 0.07, "DD-PBE0": 0.069, "r²SCAN": 0.057, "PBEsol": 0.048}, "spin_in_its_sphere_in_HSE06": {"s": 0.003, "p": 0.057}, "isotropic_a_MHz": {"HSE06": 5.29, "DD-PBE0": 5.02, "r²SCAN": 5.46, "PBEsol": 2.72}, "core's_part_of_a_in_HSE06_MHz": -4.4, "axial_b_MHz": {"HSE06": 4.53, "DD-PBE0": 4.47, "r²SCAN": 3.67, "PBEsol": 3.04}, "principal_values_in_HSE06_MHz": [14.4, 0.81, 0.71], "axis_of_b_in_HSE06": "0.66 0.36 0.66", "quadrupole_coupling_eQVzz/h_MHz": {"HSE06": 0.59, "DD-PBE0": 0.58, "r²SCAN": 0.44, "PBEsol": 0.39}, "η_in_HSE06": 0.15}, {"nucleus": "¹⁴N", "count": 2, "place_Å": "1.96 -1.07 -0.13", "from_the_nearest_atom_with_the_most_spin_Å": 3.02, "neighbours": "3 B at 1.50 to 1.51 Å and 1 Mg at 1.83 Å", "spin_on_each_atom": {"HSE06": 0.038, "DD-PBE0": 0.039, "r²SCAN": 0.042, "PBEsol": 0.043}, "spin_in_its_sphere_in_HSE06": {"s": 0.001, "p": 0.029}, "isotropic_a_MHz": {"HSE06": 1.46, "DD-PBE0": 1.39, "r²SCAN": 2.14, "PBEsol": 0.79}, "core's_part_of_a_in_HSE06_MHz": -2.26, "axial_b_MHz": {"HSE06": 2.38, "DD-PBE0": 2.43, "r²SCAN": 2.59, "PBEsol": 2.54}, "principal_values_in_HSE06_MHz": [6.22, -0.93, -0.9], "axis_of_b_in_HSE06": "-0.22 0.72 0.65", "quadrupole_coupling_eQVzz/h_MHz": {"HSE06": -3.06, "DD-PBE0": -3.06, "r²SCAN": -3.12, "PBEsol": -2.91}, "η_in_HSE06": 0.06}], "agreement_between_methods": {"about": "Each is against HSE06. The overlap is 1 − Σ|s − s′|/Σ(|s| + |s′|) over all atoms, and is 1 where their spins are the same. The counts and the mean are over the shells above that have a principal value of 5 MHz or more in HSE06, and the mean is of the changes' sizes, in the principal value whose axis lies nearest to that of HSE06's largest. DD-PBE0 has nearly HSE06's share of exact exchange in this host, so their agreement is little test.", "DD-PBE0": {"overlap_of_the_atoms'_spins": 0.98, "shells_with_the_same_sign_of_a": "7 of 7", "same_strongest_shell": true, "mean_change_in_the_largest_principal_value_percent": 3}, "r²SCAN": {"overlap_of_the_atoms'_spins": 0.83, "shells_with_the_same_sign_of_a": "7 of 7", "same_strongest_shell": true, "mean_change_in_the_largest_principal_value_percent": 18}, "PBEsol": {"overlap_of_the_atoms'_spins": 0.75, "shells_with_the_same_sign_of_a": "7 of 7", "same_strongest_shell": true, "mean_change_in_the_largest_principal_value_percent": 40}}, "host_crystal": {"space_group": "F-43m", "primitive_cell_Å": ["1.8049 -1.8049 0.0000", "-1.8049 0.0000 -1.8049", "1.8049 1.8049 0.0000"], "supercell_matrix": [[-3, 0, 3], [-3, 0, -3], [-3, -6, -3]], "nearest_image_Å": 10.8}, "run_times": ["a rough start in PBEsol or PBEsol+U, an HSE06 relaxation, and the couplings in HSE06 and then in the three other methods, in VASP (216 atoms): 2,592 s on 16 vCPUs (AMD EPYC)."]}